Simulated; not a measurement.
{"formula": "C8H4ClNO2", "space_group": "Pna2_1", "property": "electric field gradients and quadrupole couplings", "method": {"name": "r²SCAN+rVV10", "program": "dft", "known_error": "In our tests on 74 crystals, 83 quadrupole couplings of various elements lay typically 10% from the measured ones, and within 25% four times in five, though small ones can be far off."}, "notes": ["The gradients are for atoms at rest. Vzz is the tensor's principal value of largest size. A coupling is the size of eQVzz/h, for the isotope's tabulated quadrupole moment Q (Stone, IAEA, INDC(NDS)-0833, 2021). A site's number counts its element's sites in the structure's order.", "Our tests had no ²H, and no ¹⁴N in a molecule. Where water or a CH₃, NH₃ or NH₄ group turns, a measured coupling is an average, and can be far smaller."], "caution": "Some of these results are doubtful; see the notes after them.", "structure": {"cell": {"a": 24.754, "b": 5.541, "c": 4.966}, "sites": [["C", "4a", 0.036, 0.1874, 0.0047], ["C", "4a", 0.0744, 0.9632, 1], ["C", "4a", 0.0957, 0.2308, 0.6609], ["C", "4a", 0.1113, 0.0104, 0.776], ["C", "4a", 0.1233, 0.3276, 0.444], ["C", "4a", 0.1542, 0.8784, 0.6737], ["C", "4a", 0.1667, 0.1957, 0.3416], ["C", "4a", 0.1811, -0.0262, 0.4523], ["H", "4a", 0.0329, 0.4881, 0.7441], ["H", "4a", 0.1116, 0.4978, 0.3537], ["H", "4a", 0.1663, 0.708, 0.7621], ["H", "4a", 0.1894, 0.2652, 0.1724], ["O", "4a", 0.0008, 0.2258, 0.1708], ["O", "4a", 0.0717, 0.7969, 0.1563], ["N", "4a", 0.0515, 0.3294, 0.7968], ["Cl", "4a", 0.233, 0.811, 0.3013]], "relaxed_in": "r²SCAN+rVV10", "starting_structure": "a measured one from the Crystallography Open Database"}, "values": {"sites": {"C1": {"Vzz_1e21_V_per_m2": 3.58, "asymmetry": 0.49}, "C2": {"Vzz_1e21_V_per_m2": 4.47, "asymmetry": 0.11}, "C3": {"Vzz_1e21_V_per_m2": -3.23, "asymmetry": 0.47}, "C4": {"Vzz_1e21_V_per_m2": 1.54, "asymmetry": 0.3}, "C5": {"Vzz_1e21_V_per_m2": 2.39, "asymmetry": 0.35}, "C6": {"Vzz_1e21_V_per_m2": 3.03, "asymmetry": 0.16}, "C7": {"Vzz_1e21_V_per_m2": 3.21, "asymmetry": 0.21}, "C8": {"Vzz_1e21_V_per_m2": 3.14, "asymmetry": 0.96}, "H1": {"Vzz_1e21_V_per_m2": 2.84, "asymmetry": 0.18, "isotope": "2H", "quadrupole_coupling_size_MHz": 0.197, "highest_NQR_line_MHz": 0.156}, "H2": {"Vzz_1e21_V_per_m2": 2.71, "asymmetry": 0.07, "isotope": "2H", "quadrupole_coupling_size_MHz": 0.187, "highest_NQR_line_MHz": 0.144}, "H3": {"Vzz_1e21_V_per_m2": 2.85, "asymmetry": 0.05, "isotope": "2H", "quadrupole_coupling_size_MHz": 0.197, "highest_NQR_line_MHz": 0.15}, "H4": {"Vzz_1e21_V_per_m2": 2.82, "asymmetry": 0.06, "isotope": "2H", "quadrupole_coupling_size_MHz": 0.195, "highest_NQR_line_MHz": 0.149}, "O1": {"Vzz_1e21_V_per_m2": -13.9, "asymmetry": 0.19, "isotope": "17O", "quadrupole_coupling_size_MHz": 8.62, "highest_NQR_line_MHz": 2.57}, "O2": {"Vzz_1e21_V_per_m2": -17.3, "asymmetry": 0.34, "isotope": "17O", "quadrupole_coupling_size_MHz": 10.7, "highest_NQR_line_MHz": 3.15}, "N": {"Vzz_1e21_V_per_m2": -6.48, "asymmetry": 0.33, "isotope": "14N", "quadrupole_coupling_size_MHz": 3.2, "highest_NQR_line_MHz": 2.67}, "Cl": {"Vzz_1e21_V_per_m2": 35.1, "asymmetry": 0.14, "Vzz_axis": "towards a neighbouring C", "isotope": "35Cl", "quadrupole_coupling_size_MHz": 69.4, "highest_NQR_line_MHz": 34.8}}}, "ground_state": {"method": "r²SCAN+rVV10", "program": "dft", "energy_above_hull_meV_per_atom": 297, "magnetic_order": "none"}, "notes_on_the_results": {"notes": ["Among the atoms of Cl, Vzz lies along 4 different directions.", "By Löwdin's projections, Cl's p orbital along the axis of Vzz holds 1.27 electrons, and the two across it 1.94 each on average. These counts move charge from anions to cations, so they compare only between sites with like neighbours, and to about 0.03 electron. In our tests such counts followed large changes of a gradient, but not always those of about 10%.", "Where the asymmetry is near 1, Vzz's sign and axis say little.", "The remaining notes are on the crystal's structure and ground state.", "The crystal's relaxation moved far from the starting structure.", "Its volume ends 7% smaller than in the measured structure from which it began. The calculation leaves out thermal and zero-point expansion.", "In our tests on crystals of molecules, so narrow a gap in r²SCAN+rVV10 was typically 25 to 40% narrower than HSE06's, which may itself be too narrow."]}, "run_times": {"this_property": ["r²SCAN+rVV10 single point with electric field gradients (64 atoms, 60 k-points): 46 s on 16 vCPUs (Intel Xeon).", "r²SCAN+rVV10 single point (64 atoms, 60 k-points): 76 s on 16 vCPUs (Intel Xeon).", "Together these used 33 vCPU-minutes."]}}